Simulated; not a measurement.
{"formula": "SrS", "space_group": "Pm-3m", "property": "pair of antisites", "of": {"defect": "S and Sr on each other's sites", "charge": 0}, "method": {"name": "r²SCAN supercell, relaxed in a fixed cell", "program": "dft", "known_error": "It wasn't checked against measurement; in seven tests a larger cell changed it by up to 0.34 eV, and may change it by more where the two atoms aren't neighbours or leave their sites."}, "notes": ["Two nearby atoms of unlike elements, from among S and Sr, were exchanged in a supercell of 64 atoms that repeats every 12.6 Å, and all atoms were relaxed in the fixed cell.", "Only the neutral defect was calculated, though in a crystal with a gap a charged one may cost less.", "The remaining notes are on the crystal's structure and ground state.", "A real form can lie above another if it is made at high pressure or temperature. DFT can also misrank two forms, as r²SCAN puts rutile above anatase, and hcp Co above bcc.", "The gap in r²SCAN is typically 20 to 30% too narrow, by our tests."], "caution": "Some of these results are doubtful; see the notes after them.", "structure": {"cell": {"a": 3.652}, "sites": [["Sr", "1a", 0, 0, 0], ["S", "1b", 0.5, 0.5, 0.5]], "relaxed_in": "r²SCAN", "starting_structure": "a calculated one from the Materials Project"}, "values": {"energy_to_exchange_two_nearby_atoms_eV": 3.81}, "ground_state": {"method": "r²SCAN", "program": "dft", "energy_above_hull_meV_per_atom": 302, "magnetic_order": "none"}, "notes_on_the_results": {"notes": ["The pair is S–Sr (3.16 Å), whose exchange takes 3.81 eV.", "The mean distance to the atoms that were nearest to each site goes from 3.16 to 3.38 Å with Sr on S's site and from 3.16 to 3.36 Å with S on Sr's site. The distances that shorten by 0.4 Å or more, to under 3.6 Å, are 1 S–Sr from 3.16 to 2.64 Å and 6 S–Sr from 3.65 to 2.86 Å. Besides, 3 Sr and 3 S move by 0.9 to 1.0 Å.", "The crystal's gap in r²SCAN is 2.21 eV, and the swap leaves no level deep in it, and no free electrons or holes.", "A learned potential (PET-OMat) gave DFT its first guess, and found no other low minimum by pushing the atoms around this pair, leaving aside any in which it goes back. The relaxation kept any symmetry that the pair has, which may be all that stops its atoms from going back.", "The remaining notes are on the crystal's structure and ground state.", "The crystal lies 302 meV per atom above another structure of this formula, a measured one (COD 7101265) in space group Fm-3m."]}, "run_times": {"this_property": ["The learned potential PET-OMat, relaxations of a supercell with an antisite pair (64 atoms, 1 defect position): 23 s on 16 vCPUs (Intel Xeon).", "r²SCAN relaxation in a fixed cell, 2 runs (64 atoms, 2×2×2 k-mesh): 1.9 min (5 steps) and 1.9 min (6 steps) on 16 vCPUs.", "r²SCAN single point, 3 runs (64 atoms): from 46 s (3×3×3 k-mesh) to 2.2 min (2×2×2 k-mesh, spin-polarised) on 16 vCPUs, summing to 4.4 min.", "r²SCAN single point, 2 runs (2 atoms): 2 s (864 k-points) and 2 s (256 k-points) on 4 vCPUs (Intel Xeon).", "Together these used 2.3 vCPU-hours.", "Its runs, timed or not, include those on the perfect crystal."]}}